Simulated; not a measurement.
{"formula": "Li2O", "space_group": "Fm-3m", "property": "Bader charges", "method": {"name": "r²SCAN, with Bader's analysis of the density", "program": "our DFT code", "known_error": "In our tests on over 100 crystals, our DFT code's and VASP's mean charges of an element differed by 0.01 e in the median, and by about 0.3 e at most, in perchlorates, where our DFT code's match a calculation with all the electrons."}, "notes": ["A Bader charge is not an oxidation state: in a salt it's usually smaller, and in an alloy it also counts how the atoms share the space.", "Our own script averages the atoms' charges, and gives any maximum of the density on a bond between two like atoms of a non-metal or metalloid to those atoms.", "The remaining notes are on the crystal's structure and ground state.", "The gap in r²SCAN is typically 20 to 30% too narrow, by our tests."], "values": {"mean_charges_e": {"Li": 0.87, "O": -1.73}, "mean_basin_volumes_Å3": {"Li": 2.9, "O": 18.2}}, "structure": {"cell": {"a": 4.573}, "sites": [["Li", "8c", 0.25, 0.25, 0.25], ["O", "4a", 0, 0, 0]], "relaxed_in": "r²SCAN", "starting_structure": "a calculated one from the Open Quantum Materials Database"}, "ground_state": {"method": "r²SCAN", "program": "our DFT code", "energy_above_hull_meV_per_atom": 0, "magnetic_order": "none"}, "notes_on_the_results": {"notes": ["The remaining notes are on the crystal's structure and ground state.", "The crystal's relaxation began in space group Pnnm with 6 atoms in the primitive cell, and ended within 0.03 Å of the higher symmetry of space group Fm-3m."]}, "run_times": {"this_property": ["Our DFT code, r²SCAN single point with Bader charges (3 atoms, 12×12×12 k-mesh): 2 s on 4 vCPUs (AMD EPYC)."]}}